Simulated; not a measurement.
{"formula": "YAl3Cl12", "space_group": "P3_112", "property": "lattice thermal conductivity", "of": {"temperature_K": 600}, "method": {"name": "the phonons' Boltzmann equation by relaxation times, with three-phonon and isotope scattering, and wave-like tunnelling between branches, on forces from r²SCAN+rVV10", "program": "The DFT code and phono3py 4.13, with our own scripts for the force constants", "known_error": "In our tests near 300 K, some in PBEsol, crystals that were too anharmonic for this method or had imaginary modes came out at 0.3 to 4 times the measured value."}, "notes": ["The crystal is taken as perfectly ordered, and any mixing of its elements on one kind of site, as in a solid solution, would usually lower the conductivity, and greatly if their masses differ widely.", "An element's sites are numbered in the order in which the structure lists them.", "The remaining notes are on the crystal's structure and ground state.", "The gap of a halide in r²SCAN+rVV10 is typically 25 to 35% too narrow, by our tests."], "caution": "Some of these results are doubtful; see the notes after them.", "structure": {"cell": {"a": 10.339, "c": 15.325}, "sites": [["Y", "3a", 0.1692, 0.8308, "1/3"], ["Al", "3b", 0.9284, 0.0716, "5/6"], ["Al", "6c", 0.0301, 0.4428, 0.2654], ["Cl", "6c", 0.0094, 0.1754, 0.5144], ["Cl", "6c", 0.0206, 0.4781, 0.6088], ["Cl", "6c", 0.1581, 0.3391, 0.2845], ["Cl", "6c", 0.1613, 0.5035, 0.8042], ["Cl", "6c", 0.2799, 0.13, 0.3851], ["Cl", "6c", 0.5007, 0.1812, 0.8755]], "relaxed_in": "r²SCAN+rVV10", "starting_structure": "a calculated one from the Materials Project"}, "values": {"conductivity_W_per_m_K": null}, "ground_state": {"method": "r²SCAN+rVV10", "program": "dft", "energy_above_hull_meV_per_atom": 39, "magnetic_order": "none"}, "notes_on_the_results": {"notes": ["The conductivity isn't settled, since the fitted force constants give imaginary phonons, among them one of 8i cm⁻¹ at M (in the Brillouin zone of P3_112), moving the atoms mostly perpendicular to c, with 83% of its kinetic energy on Cl (37% on Cl3 and 18% on Cl6) and 12% on Al (10% on Al2), which may be the fit's error or a real instability.", "With the imaginary modes simply left out, phono3py gives 0.47 W/(m K) at 600 K, as a mean over directions, with principal values from 0.40 to 0.50. That is by relaxation times and tunnelling, and without four-phonon scattering. It may be far off, and counts as no value. In our test in DFT, five real crystals with modes of up to 110i cm⁻¹ came out at 0.3 to 1.9 times their measured conductivities.", "Its harmonic spectrum, by frozen waves, leaves it unsettled whether any mode is imaginary. The lowest came out at 9i cm⁻¹ at M."]}, "run_times": {"this_property": ["Drawing of randomly displaced supercells: 5 s on 4 vCPUs (AMD EPYC).", "r²SCAN+rVV10 single point, 52 runs: from 14 s (144 atoms, 1 k-point) to 2.2 min (240 atoms, 4 k-points) on 16 vCPUs, summing to 42 min.", "r²SCAN DFPT permittivity and Born charges with their ground state (48 atoms, 12 k-points, further k-points of its own for the field's response): 3.2 min on 4 vCPUs (Intel Xeon Platinum 8488C).", "phono3py, harmonic phonons, after a fit of force constants to given forces (48 atoms, 75 q-points): 5.5 min on 16 vCPUs (AMD EPYC).", "phono3py, phonon Boltzmann transport by relaxation times with three-phonon scattering, after a fit of force constants to given forces (48 atoms, 75 q-points): 7.2 min on 16 vCPUs (AMD EPYC).", "Together these used 15 vCPU-hours."]}}